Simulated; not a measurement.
{"formula": "MgGa4O7", "space_group": "C2/c", "property": "point defect", "of": {"defect": "interstitial O"}, "method": {"name": "r²SCAN supercell at one k-point, searched from several starting structures in PBEsol, relaxed in VASP, given its energies by single points in our DFT code, corrected for its size, and set against HSE06's band edges", "program": "VASP 6.6.1 for the supercells' structures, with our DFT code for their energies, our DFT code for the band edges and the permittivity, and pydefect 0.10.1 for the correction", "known_error": "This sort of defect wasn't checked systematically, but donors' levels deeper than 0.1 eV were 0.4 eV from measured ones on average, and anion vacancies' 0.6 eV; formation energies were 0.5 eV off for Schottky and Frenkel pairs, nearly all in halides, and a like calculation of neutral oxygen vacancies was 0.8 eV off. All those tests but the oxygen vacancies' had VASP's energies for the supercells, and not our DFT code's. The cells weren't relaxed again in our DFT code, which would usually change the energies only slightly. A capture's relaxation and emission peak are more sensitive to that."}, "notes": ["Charges from +2 to −2 were calculated, in a supercell of 96 atoms whose images lie 10.4 Å apart. There, at one mean-value k-point, away from Γ, VASP relaxed 16 defect structures with PBEsol, and then, with r²SCAN, the best at each charge that the defect held. A relaxation stops, often at its first step in the second functional, once it is predicted to gain under 4 meV more in the first or 8 meV in the second, and that gain is counted. One that runs out of steps may have up to 50 meV left. The size correction (after Kumagai and Oba) uses a static permittivity of 6 to 26 by axis.", "The remaining notes are on the crystal's structure and ground state.", "The gap in r²SCAN is typically 20 to 30% too narrow, by our tests."], "caution": "Some of these results are doubtful; see the notes after them.", "values": {"host_band_gap_eV": 4.5, "stable_charges": [2, 1, 0, -1, -2], "transition_levels": [{"charges": "+2/+1", "above_valence_band_eV": 0.47, "below_conduction_band_eV": 4.03}, {"charges": "+1/0", "above_valence_band_eV": 1.64, "below_conduction_band_eV": 2.87}, {"charges": "0/-1", "above_valence_band_eV": 2.61, "below_conduction_band_eV": 1.9}, {"charges": "-1/-2", "above_valence_band_eV": 3.08, "below_conduction_band_eV": 1.42}], "formation_energy_with_fermi_level_at_valence_band_top_eV": {"+2": 0.93, "+1": 1.4, "0": 3.04, "-1": 5.65, "-2": 8.73}, "formation_energy_with_fermi_level_in_mid_gap_eV": 3.04, "growth_for_these_energies": {"favours_the_defect": "most", "chemical_potentials_from_elements_at_0_K_eV": {"O": -1.1}, "in_equilibrium_with": ["the phases into which the crystal would decompose, in its place", "O₂ gas at 1000 K and 1 bar"]}, "opposite_growth": {"chemical_potentials_from_elements_at_0_K_eV": {"O": -3.36}, "in_equilibrium_with": ["the phases into which the crystal would decompose, in its place", "solid Ga₂O₃ from the Materials Project", "solid GaO from our own calculations"], "adds_to_formation_energy_eV": 2.26}, "unpaired_electrons": {"+2": 0, "+1": 1, "0": 0, "-1": 1, "-2": 0}, "capture_of_a_carrier": {"charge_before": -1, "captures": "hole", "zero_phonon_line_eV": 2.61, "relaxation_energy_eV": null, "mean_phonon_energy_meV": null, "huang_rhys_factor": null, "classical_barrier_to_nonradiative_capture_eV": null, "emission_peak_if_radiative_eV": null, "emission_width_at_300_K_eV": null}}, "structure": {"cell": {"a": 12.581, "b": 8.856, "c": 5.471, "beta": 104.97}, "sites": [["Mg", "4e", 0, 0.2194, 0.25], ["Ga", "8f", 0.1212, 0.4359, 0.7133], ["Ga", "8f", 0.1465, 0.0836, 0.8319], ["O", "4e", 0, 0.4541, 0.25], ["O", "8f", 0.1014, 0.2414, 0.6141], ["O", "8f", 0.1053, 0.0849, 0.1302], ["O", "8f", 0.1994, 0.4364, 0.0553]], "relaxed_in": "r²SCAN", "starting_structure": "a guess, made by putting other elements into another crystal's structure, and relaxing or resizing it with learned potentials"}, "ground_state": {"method": "r²SCAN", "program": "our DFT code", "energy_above_hull_meV_per_atom": 41, "magnetic_order": "none"}, "notes_on_the_results": {"notes": ["Aligned by the mean electrostatic potential, HSE06's valence-band top lies 0.81 eV below r²SCAN's, and its conduction-band bottom 0.37 eV above r²SCAN's, whose gap is 3.33 eV with the supercell's settings. Unless it is said below, a deep level stays put while those edges move, so its depth changes by that edge's shift.", "The formation energies and levels are from single points in our DFT code with r²SCAN, at the same k-point, on the structures that VASP relaxed: the perfect cell's and the defect's at charges of +2, +1, 0, −1 and −2. The elements' energies are our DFT code's too, as the chemical potentials are. The structures, the spins, the orbitals that decide which states count and the relaxation that follows a capture are VASP's. So are r²SCAN's own gap and band edges above, and the energy by which the perfect crystal traps a carrier, which therefore compares only roughly with the energies here.", "At a charge of −2, it has 4 Ga at 2.01 to 2.22 Å and 1 Mg at 2.21 Å, and 2 O atoms have moved 0.8 to 0.9 Å away from it. At a charge of −1, with one unpaired electron and 93% of the atoms' spin on three O, it has 4 Ga at 2.14 to 2.27 Å, 2 O at 2.23 to 2.29 Å and 1 Mg at 2.58 Å. At a charge of 0, it has 1 O at 1.60 Å. At a charge of +1, with one unpaired electron and 69% of the atoms' spin on one O, it has 1 O at 1.39 Å. At a charge of +2, it has 2 O at 1.48 to 1.51 Å.", "These energies put the crystal 41 meV per atom above its competing phases of other formulas, so it is taken as level with them, which narrows the chemical potentials' range or fixes them. From its element at 0 K, whatever else that would form, it costs 1.10 eV less.", "At a charge of −1 the defect can capture a hole from the valence-band top, which frees 2.61 eV. The energy that the atoms then give to phonons is uncertain, since before they move the captured carrier may lie partly in a band, so it isn't given, and nor is what follows from it. Any error in HSE06's gap passes into these energies. The hole is taken from its band's edge, though by this method it first traps itself in this crystal, by 0.90 eV, which would lower the zero-phonon line by as much.", "O₂ is taken as no richer than at 1000 K and 1 bar, and all else is at 0 K. With the Fermi level less than 0.14 eV below the conduction-band bottom its energy is below zero, so it would form until it had pushed the Fermi level back.", "The level (+2/+1) lies inside r²SCAN's own valence band, and would leave the gap if it moved with that edge to HSE06's. By this method, the last hole at a charge of +2 is bound hardly more deeply, if at all, than one that traps itself in the perfect crystal, which gains 0.90 eV with its self-interaction avoided. So it may belong or pass to the host, and that charge may not be stable. Each charge's spin was chosen at a k-point that splits degenerate levels, and in PBEsol unless another came close there, so a higher one may be the true one. Only its likeliest places were calculated, so a lower one may have been missed. Only the nearest neighbours are listed, so longer bonds may be left out. HSE06 often makes so wide a gap too narrow, by a few tenths of an eV or, in the widest, by over 2 eV, so levels may lie further from one edge or both than is given, and one just inside the true gap may be missed. The edges' error also passes into the formation energies of charged states, and of those with a shallow or localised carrier."]}, "run_times": {"this_property": ["Our DFT code, r²SCAN single point (24 atoms, 36 k-points): 10 s on 4 vCPUs (Intel Xeon).", "Our DFT code, HSE06 single point with band energies (24 atoms, 30 k-points, bands at 2 k-points): 93 s on 16 vCPUs (Intel Xeon).", "Our DFT code, r²SCAN single point with band energies (24 atoms, 64 k-points, bands at 4 k-points): 21 s on 4 vCPUs (Intel Xeon).", "Our DFT code, r²SCAN DFPT Γ-point phonons, permittivity and Born charges with their ground state (24 atoms, 36 k-points, further k-points of its own for the field's response): 65 s on 16 vCPUs (AMD EPYC).", "pydefect, finite-size charge corrections, 16 runs: 2 to 4 s each on 4 vCPUs (AMD EPYC), summing to 39 s.", "Our DFT code, r²SCAN single point, 6 runs (1 k-point): from 28 s (97 atoms, charged cell) to 52 s (97 atoms, spin-polarised, charged cell) on 4 vCPUs (Intel Xeon), summing to 4.3 min.", "Its runs, timed or not, include those on the perfect crystal, and any on an element, but not those behind its hull of competing phases."]}}